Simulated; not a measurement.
{"formula": "Ba3ThSe7", "space_group": "Imm2", "property": "Bader charges", "method": {"name": "r²SCAN+rVV10, with Bader's analysis of the density", "program": "our DFT code", "known_error": "In our tests on over 100 crystals, our DFT code's and VASP's mean charges of an element differed by 0.01 e in the median, and by about 0.3 e at most, in perchlorates, where our DFT code's match a calculation with all the electrons."}, "notes": ["Sites are numbered by element in the order of the structure's list, and are given only where an element's atoms differ by 0.05 e or more.", "A Bader charge is not an oxidation state: in a salt it's usually smaller, and in an alloy it also counts how the atoms share the space.", "Our own script averages the atoms' charges, and gives any maximum of the density on a bond between two like atoms of a non-metal or metalloid to those atoms.", "The values leave out spin–orbit coupling.", "The remaining notes are on the crystal's structure and ground state.", "The gap in r²SCAN+rVV10 is typically 20 to 30% too narrow, by our tests."], "structure": {"cell": {"a": 5.825, "b": 12.484, "c": 9.534}, "sites": [["Ba", "2a", 0, 0, 0], ["Ba", "4d", 0, 0.2605, 0.2917], ["Th", "2b", 0, 0.5, 0.9072], ["Se", "2a", 0, 0, 0.3493], ["Se", "4c", 0.2955, 0, 0.699], ["Se", "4d", 0, 0.2664, 0.9479], ["Se", "4d", 0, 0.4046, 0.6113]], "relaxed_in": "r²SCAN+rVV10", "starting_structure": "a calculated one from the Materials Project"}, "values": {"mean_charges_e": {"Ba": 1.44, "Th": 2.23, "Se": -0.94}, "charges_of_unlike_sites_e": {"Se1": -1.26, "Se2": -0.67, "Se3": -1.3, "Se4": -0.68}, "mean_basin_volumes_Å3": {"Ba": 27.3, "Th": 21.1, "Se": 34.6}}, "ground_state": {"method": "r²SCAN+rVV10", "program": "our DFT code", "energy_above_hull_meV_per_atom": 0, "magnetic_order": "none"}, "run_times": {"this_property": ["Our DFT code, r²SCAN+rVV10 single point with Bader charges (11 atoms, 135 k-points): 54 s on 4 vCPUs (AMD EPYC)."]}}